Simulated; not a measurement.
{"formula": "Pd6SnAs", "space_group": "P4/mmm", "property": "optical response and colour of a metal", "method": {"name": "r²SCAN", "program": "dft", "known_error": "In our tests on 21 metals, its reflectance near 633 nm missed the measured one by 4 percentage points in the median, but by 19 to 28 in copper, TiN and AuAl₂, and in an earlier test by 38 in VN."}, "notes": ["The spectrum is that of independent particles, without local fields or spin–orbit coupling. The free electrons' damping isn't calculated, but taken as 0.1 eV. The transitions between bands are smeared by 0.1 eV, and their lifetimes, which would smooth peaks and dips, are left out.", "A reflectance is a flat surface's at normal incidence, and the colour is that of its mirror reflection in daylight. They and ε are means over polarisations. The film is free-standing and has that mean ε, and the sunlight is AM1.5G. The sphere is far smaller than the wavelength, and a value for a range is a mean over photon energy.", "The lowest plasmon is taken as the first energy at which ε₁ rises through zero with an ε₂ under 2, or under 5 if that zero is sharp. The strongest peak of energy loss can lie far higher. Over 8 eV ε₁ often grazes zero, so the plasmon can be many eV wide, and another zero could have counted. Its energy hasn't been tested against measurement."], "structure": {"cell": {"a": 3.969, "c": 7.914}, "sites": [["Pd", "1a", 0, 0, 0], ["Pd", "1b", 0, 0, 0.5], ["Pd", "4i", 0, 0.5, 0.2549], ["Sn", "1c", 0.5, 0.5, 0], ["As", "1d", 0.5, 0.5, 0.5]], "relaxed_in": "r²SCAN", "starting_structure": "a calculated one from the Alexandria database"}, "values": {"unscreened_plasma_energy_of_free_electrons_eV": 3.22, "least_unscreened_plasma_energy_over_polarisations_eV": 2.99, "polarisation_of_plasmon_and_onset": "none, as they are those of the mean ε", "lowest_plasmon_eV": 14.04, "interband_onset_eV": null, "reflectance_percent": {"450 nm": 65, "550 nm": 65, "633 nm": 66, "650 nm": 66}, "permittivity_at_633_nm": {"ε1": -5.7, "ε2": 38}, "interband_ε2": {"0.5 eV": 44, "0.75 eV": 42, "1 eV": 42, "1.25 eV": 43, "1.5 eV": 36, "2 eV": 36, "3 eV": 13, "5 eV": 6.4}, "plasmonic_quality_−ε1/ε2_at_633_nm": 0.15, "colour_CIELAB": {"L*": 85, "a*": 1, "b*": 0, "C*": 1}, "sunlight_absorbed_by_an_opaque_piece_percent": 37, "daylight_through_a_10_nm_film_percent": 14, "width_of_hyperbolic_range_eV": 0.0, "absorption_of_a_small_sphere_in_water_um2_per_um3": {"400 to 700 nm": 12, "700 to 1350 nm": 3.2}, "mean_interband_ε2_from_800_to_2500_nm": 42}, "ground_state": {"method": "r²SCAN", "program": "dft", "energy_above_hull_meV_per_atom": 105, "magnetic_order": "none"}, "notes_on_the_results": {"notes": ["The free electrons' plasma energy is 3.22 eV (3.3 across c and 3.0 along c). The mean ε₁ first rises through zero at 0.44 eV, but with an ε₂ of 55 that is too damped to count as a plasmon. The lowest zero that is sharp, or has little loss, is the plasmon at 14.04 eV.", "The mean ε₂ of the transitions between bands is already over 1 at 0.3 eV, the lowest energy that is looked at, so no onset is given. A clear window, in which it stays under 1 just above the plasmon, is looked for only where the plasmon lies under 5 eV.", "The absorption of a small sphere of it in water has no strong, clear peak between 0.5 and 5 eV, but rises to 69 μm² per μm³ by 5 eV. The sphere's plasmon needs ε₁ near −3.5 and a small ε₂.", "From 1.82 eV to 1.94 eV, ε₁ is negative for one polarisation and positive for another, and that is the widest of several such stretches. But to count as hyperbolic it has to be larger in size than ε₂ in both, and no such range is 0.05 eV wide. Within that stretch it comes nearest at 1.88 eV, where ε is −4.8 + 41i across c and 4.4 + 42i along c."]}, "run_times": {"this_property": ["r²SCAN single point with independent-particle optics (8 atoms, 486 k-points, 139 bands, k·p interpolation between the k-points): 71 s on 4 vCPUs (AMD EPYC)."]}}